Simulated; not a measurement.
{"material": "amorphous SiO₂/largely crystalline HfO₂ with an oxide layer of 75% Ti and 25% Sr", "family": "dipole layers between amorphous silica and largely crystalline hafnia", "design": {"dopant": "Ti", "codopant": "Sr", "share": 25}, "added_cations_1e14_per_cm2": {"Sr": 1.81, "Ti": 5.44}, "method": "Learned potentials made this structure. NEP89 quenched the two films, and PET-MAD relaxed them, and then, with every mass set to 25 u, melted the middle of the stack at 5000 K, held it at 3200 K for 4.5 ps, cooled it to 1400 K in 9 ps and then to 100 K, and relaxed it. r²SCAN at 500 eV (PAW, Γ point, dipole correction) then relaxed it for up to 12 steps, towards 0.12 eV/Å. Atoms tagged 0 stayed where the potentials put them, and those tagged 2 moved as one body. The undoped stacks' and crystalline oxides' values were calculated beforehand in the DFT code, with the same PAW files. A threshold shift is the vacuum step of a blank, which is the same stack with a layer of HfO₂, less this stack's.", "check_against_measurements": "This method missed its check: for six elements, differences between mean shifts were 0.32 V off, where 0.25 was allowed and predicting no change gives 0.44. That supports a large change's direction, and not its size. The other quantities are unchecked. Measured with Sr alone, in other stacks: the most negative of five caps of unknown dose (Kirsch et al., Applied Physics Letters, 2008), whose shifts were 0.25 to 0.6 V in size (Sivasubramani et al., VLSI Symposium 2007). Measured with Ti alone, in other stacks: about +0.25 V for 1 nm of its oxide (Maeng et al., Applied Physics Letters 96, 082905, 2010).", "limits": "There is no silicon channel, gate metal or fixed charge, and the layer was put at the interface by hand. The potentials have no explicit long-range electrostatics. PET-MAD's energies favour large dipoles more than r²SCAN's do, so it probably exaggerates differences between layers. The slab's free faces can set its gap. The melt's height is fixed by an assumed volume for each oxide, which the added thickness mostly repeats.", "note": "This is one small glass. Its step scatters from glass to glass by 0.6 to 1.2 V, depending on the layer, so only the mean of many is a prediction. A state's shares are as the DFT code divides it among the atoms, and another division would give other shares.", "zero_of_the_shifts": "The blank only adds HfO₂ to HfO₂, which should shift nothing, yet its vacuum step lies 0.26 ± 0.05 V from that of the stack with no layer, for an unknown cause. So the zero of these shifts is unsure by about that much, and those from the blank were mostly more negative than the measured ones.", "threshold_shift_of_all_cells_V": {"mean": -0.443, "standard_error": 0.079, "cells": 128, "mean_from_the_stack_with_no_layer": -0.178}, "r2SCAN": {"vacuum_step_hafnia_less_silica_eV": -2.987, "slab_gap_eV": 1.889, "highest_filled_state_shares": {"O": 0.94, "Si": 0.04, "Hf": 0.0, "Sr": 0.01, "Ti": 0.0}, "lowest_empty_state_shares": {"O": 0.18, "Si": 0.0, "Hf": 0.02, "Sr": 0.0, "Ti": 0.79}, "threshold_shift_V": 2.239, "largest_force_left_eV_per_angstrom": 0.087, "dopants": {"Sr": {"effective_coordination_number": 4.97, "oxygen_bond_angstrom": 2.597, "share_of_its_oxygens_on_Si": 0.67, "share_of_its_oxygens_on_Hf": 0.33}, "Ti": {"effective_coordination_number": 4.05, "oxygen_bond_angstrom": 1.851, "share_of_its_oxygens_on_Si": 0.3, "share_of_its_oxygens_on_Hf": 0.55}}, "Si_O_Si_bridges": 43, "oxygens_on_one_Si": 12, "O_O_bonds": 0}, "structure_from_the_learned_potentials": {"cell_angstrom": [10.5, 10.5, 29.0], "elements": "O Si Si O Si Si O O O O O O O O Si Si O Si O O Si O Si O O O O O O O O O Si Si Si Si O Si O O O O O O O O O Si Si Si O O Si O Si Si Si O O Si O Si O O O O O O O O Si O O O O Hf O Hf Hf O O Hf O O Hf O O O O O O O O O Hf O O O O Hf Hf O Hf Hf Hf O O Hf O Hf O O Hf Hf Hf O Hf O Hf Hf O Hf O O O O O O O O O O O O Hf O O Hf O O Hf Hf O O Sr Ti O O Ti O Ti Sr O O Ti O O Ti O O O O O O O Ti", "tags": "0011110101001001111010101000011110000011100111111000010001011110000010012121122121112112222211121212122112222122222112121111111221211112222112121111111111111111111111", "positions_angstrom": [[3.792, 8.636, 7.714], [7.759, 6.128, 5.98], [9.12, 1.069, 9.298], [5.832, 8.437, 14.789], [0.048, 8.816, 9.015], [2.032, 10.317, 11.058], [2.529, 9.743, 5.784], [4.276, 5.439, 9.954], [0.84, 8.974, 7.588], [9.816, 7.341, 9.12], [9.82, 1.981, 8.116], [0.315, 0.647, 6.096], [1.132, 9.222, 10.241], [5.934, 2.507, 5.69], [5.158, 8.145, 8.455], [4.742, 0.299, 11.931], [8.038, 3.336, 11.845], [3.102, 1.746, 8.857], [10.215, 2.544, 12.971], [5.305, 6.587, 8.072], [0.779, 1.427, 13.509], [7.894, 6.068, 7.592], [5.116, 6.44, 11.08], [7.062, 10.428, 5.644], [6.518, 5.484, 11.183], [6.581, 5.103, 5.532], [7.075, 1.338, 7.842], [5.059, 8.904, 5.407], [7.426, 7.683, 5.572], [5.18, 7.9, 10.104], [3.485, 9.785, 11.59], [5.287, 1.235, 10.755], [7.364, 4.245, 10.564], [0.003, 4.905, 6.119], [1.467, 10.311, 6.869], [2.9, 5.617, 5.914], [6.392, 8.9, 7.712], [5.436, 4.038, 5.998], [4.017, 5.622, 12.227], [5.452, 7.356, 12.508], [6.365, 3.28, 9.735], [0.161, 3.307, 5.966], [8.515, 2.015, 5.793], [1.963, 2.307, 14.173], [3.538, 2.52, 16.18], [7.652, 1.161, 10.036], [2.998, 3.296, 9.09], [9.032, 1.982, 11.898], [6.152, 1.646, 9.277], [7.073, 1.446, 6.224], [10.377, 5.223, 7.718], [4.625, 1.343, 8.422], [3.629, 8.592, 6.078], [8.643, 4.902, 9.776], [6.535, 8.962, 6.073], [9.963, 1.967, 6.496], [4.356, 5.309, 8.337], [0.056, 0.459, 14.627], [9.2, 5.596, 5.398], [2.765, 7.693, 17.208], [2.48, 1.197, 10.351], [6.265, 8.532, 13.242], [9.432, 9.992, 9.052], [1.372, 5.433, 5.446], [4.016, 4.548, 5.326], [2.956, 5.472, 7.539], [5.168, 4.098, 7.613], [2.117, 0.875, 7.943], [9.944, 1.663, 10.603], [3.246, 7.139, 5.506], [9.157, 5.873, 8.571], [5.903, 9.958, 12.612], [4.33, 7.525, 23.674], [2.925, 4.954, 14.612], [0.832, 10.34, 23.629], [7.936, 2.611, 18.226], [7.437, 0.656, 18.138], [0.832, 3.72, 22.139], [4.332, 8.971, 22.152], [0.194, 5.06, 15.587], [6.084, 5.135, 21.657], [2.766, 5.354, 19.571], [7.553, 6.393, 19.97], [6.112, 8.698, 17.612], [4.331, 3.719, 22.141], [8.588, 0.644, 12.707], [5.987, 3.284, 18.078], [6.084, 10.385, 21.667], [0.831, 5.085, 23.614], [7.829, 10.339, 23.628], [7.834, 5.086, 23.614], [2.582, 5.134, 21.658], [7.792, 3.838, 19.98], [4.57, 6.345, 19.836], [2.811, 10.118, 19.447], [7.829, 2.281, 23.67], [1.473, 7.794, 16.176], [7.829, 7.526, 23.672], [8.255, 10.204, 15.381], [6.08, 6.381, 23.244], [6.106, 6.968, 16.108], [4.329, 2.279, 23.672], [0.832, 8.973, 22.154], [1.81, 3.764, 15.694], [0.656, 2.795, 18.56], [2.582, 2.605, 21.856], [9.582, 7.858, 21.862], [7.831, 8.972, 22.153], [9.58, 10.385, 21.672], [6.035, 4.896, 19.501], [6.08, 7.858, 21.861], [2.581, 10.386, 21.669], [9.58, 6.38, 23.244], [9.58, 1.138, 23.253], [2.581, 6.381, 23.244], [8.413, 2.373, 16.269], [9.303, 5.485, 19.534], [0.831, 2.282, 23.668], [9.484, 10.101, 19.419], [6.081, 1.134, 23.251], [2.925, 9.204, 17.735], [10.032, 6.824, 16.165], [9.966, 10.149, 17.466], [4.418, 9.008, 20.058], [0.844, 4.345, 19.973], [7.88, 8.414, 13.13], [5.346, 0.653, 15.749], [9.58, 2.606, 21.858], [4.335, 10.337, 23.626], [6.223, 6.153, 17.97], [4.332, 5.085, 23.614], [2.203, 6.81, 18.447], [0.852, 9.449, 19.935], [9.611, 1.636, 19.229], [6.113, 7.855, 19.468], [9.582, 5.134, 21.656], [6.079, 2.606, 21.858], [7.83, 3.72, 22.139], [2.582, 7.86, 21.862], [4.195, 3.796, 19.876], [3.999, 2.561, 18.138], [2.581, 1.136, 23.252], [7.843, 9.028, 19.973], [0.831, 7.526, 23.673], [3.666, 3.417, 11.312], [1.645, 8.765, 14.549], [4.631, 0.688, 18.446], [1.224, 0.237, 12.461], [5.948, 10.491, 17.32], [0.572, 2.281, 16.64], [3.802, 1.137, 14.859], [8.084, 4.337, 14.531], [4.247, 1.395, 13.081], [2.714, 7.659, 13.769], [8.957, 9.691, 13.83], [2.741, 10.216, 14.96], [5.655, 5.582, 14.746], [9.539, 0.848, 16.191], [10.289, 8.319, 14.407], [4.005, 7.057, 16.418], [9.478, 4.032, 18.137], [2.294, 1.589, 19.026], [9.832, 6.78, 18.144], [2.385, 4.047, 17.848], [8.128, 6.508, 15.716], [4.028, 6.202, 13.93]]}, "structure_after_r2SCAN": {"cell_angstrom": [10.5, 10.5, 29.0], "elements": "O Si Si O Si Si O O O O O O O O Si Si O Si O O Si O Si O O O O O O O O O Si Si Si Si O Si O O O O O O O O O Si Si Si O O Si O Si Si Si O O Si O Si O O O O O O O O Si O O O O Hf O Hf Hf O O Hf O O Hf O O O O O O O O O Hf O O O O Hf Hf O Hf Hf Hf O O Hf O Hf O O Hf Hf Hf O Hf O Hf Hf O Hf O O O O O O O O O O O O Hf O O Hf O O Hf Hf O O Sr Ti O O Ti O Ti Sr O O Ti O O Ti O O O O O O O Ti", "tags": "0011110101001001111010101000011110000011100111111000010001011110000010012121122121112112222211121212122112222122222112121111111221211112222112121111111111111111111111", "positions_angstrom": [[3.792, 8.636, 7.714], [7.759, 6.128, 5.98], [9.146, 1.074, 9.289], [5.779, 8.527, 14.717], [0.042, 8.814, 9.006], [2.019, 10.344, 11.029], [2.529, 9.743, 5.784], [4.265, 5.441, 9.952], [0.84, 8.974, 7.588], [9.812, 7.342, 9.13], [9.82, 1.981, 8.116], [0.315, 0.647, 6.096], [1.124, 9.235, 10.237], [5.934, 2.507, 5.69], [5.158, 8.145, 8.455], [4.725, 0.351, 11.872], [7.99, 3.36, 11.81], [3.106, 1.759, 8.834], [10.114, 2.561, 12.923], [5.305, 6.587, 8.072], [0.729, 1.49, 13.431], [7.894, 6.068, 7.592], [5.112, 6.46, 11.044], [7.062, 10.428, 5.644], [6.512, 5.514, 11.165], [6.581, 5.103, 5.532], [7.075, 1.338, 7.842], [5.059, 8.904, 5.407], [7.426, 7.683, 5.572], [5.164, 7.917, 10.098], [3.472, 9.822, 11.572], [5.31, 1.274, 10.721], [7.342, 4.273, 10.528], [0.003, 4.905, 6.119], [1.467, 10.311, 6.869], [2.9, 5.617, 5.914], [6.392, 8.9, 7.712], [5.436, 4.038, 5.998], [4.004, 5.666, 12.202], [5.446, 7.389, 12.476], [6.366, 3.317, 9.682], [0.161, 3.307, 5.966], [8.515, 2.015, 5.793], [1.922, 2.403, 14.043], [3.511, 2.62, 16.075], [7.695, 1.248, 10.054], [2.972, 3.306, 9.061], [8.951, 1.983, 11.799], [6.148, 1.687, 9.25], [7.073, 1.446, 6.224], [10.377, 5.223, 7.718], [4.625, 1.343, 8.422], [3.629, 8.592, 6.078], [8.65, 4.914, 9.784], [6.535, 8.962, 6.073], [9.963, 1.967, 6.496], [4.356, 5.309, 8.337], [0.038, 0.534, 14.574], [9.2, 5.596, 5.398], [2.77, 7.834, 17.115], [2.476, 1.224, 10.339], [6.244, 8.592, 13.178], [9.42, 9.989, 9.061], [1.372, 5.433, 5.446], [4.016, 4.548, 5.326], [2.956, 5.472, 7.539], [5.168, 4.098, 7.613], [2.117, 0.875, 7.943], [9.984, 1.668, 10.588], [3.246, 7.139, 5.506], [9.157, 5.873, 8.571], [5.892, 10.013, 12.55], [4.348, 7.714, 23.552], [2.951, 5.052, 14.562], [0.851, 10.528, 23.507], [7.94, 2.751, 18.096], [7.445, 0.799, 18.004], [0.85, 3.908, 22.017], [4.351, 9.16, 22.03], [0.201, 5.178, 15.469], [6.103, 5.323, 21.536], [2.77, 5.5, 19.441], [7.579, 6.543, 19.875], [6.128, 8.832, 17.515], [4.35, 3.907, 22.02], [8.545, 0.638, 12.627], [5.989, 3.413, 17.969], [6.102, 10.573, 21.546], [0.85, 5.273, 23.492], [7.848, 10.527, 23.507], [7.852, 5.274, 23.492], [2.601, 5.322, 21.536], [7.809, 3.986, 19.86], [4.591, 6.491, 19.704], [2.837, 10.282, 19.318], [7.848, 2.47, 23.548], [1.49, 7.908, 16.071], [7.848, 7.714, 23.551], [8.232, 10.291, 15.31], [6.099, 6.57, 23.122], [6.138, 7.075, 16.025], [4.348, 2.468, 23.55], [0.85, 9.161, 22.033], [1.796, 3.862, 15.558], [0.66, 2.946, 18.433], [2.601, 2.793, 21.735], [9.6, 8.047, 21.741], [7.85, 9.161, 22.031], [9.599, 10.573, 21.551], [6.048, 5.034, 19.385], [6.099, 8.046, 21.739], [2.6, 10.574, 21.548], [9.599, 6.568, 23.122], [9.598, 1.326, 23.131], [2.6, 6.569, 23.122], [8.408, 2.5, 16.153], [9.318, 5.63, 19.403], [0.85, 2.47, 23.547], [9.511, 10.241, 19.293], [6.1, 1.322, 23.129], [2.929, 9.357, 17.621], [10.046, 6.94, 16.03], [9.965, 10.219, 17.359], [4.44, 9.176, 19.944], [0.851, 4.505, 19.857], [7.858, 8.439, 13.099], [5.359, 0.778, 15.642], [9.599, 2.794, 21.737], [4.354, 10.526, 23.504], [6.29, 6.271, 17.875], [4.351, 5.273, 23.493], [2.196, 6.988, 18.38], [0.875, 9.608, 19.829], [9.627, 1.766, 19.091], [6.14, 8.0, 19.366], [9.601, 5.322, 21.535], [6.098, 2.794, 21.736], [7.849, 3.909, 22.018], [2.601, 8.048, 21.74], [4.201, 3.949, 19.758], [3.997, 2.708, 18.014], [2.6, 1.324, 23.13], [7.855, 9.197, 19.863], [0.85, 7.714, 23.551], [3.457, 3.485, 11.306], [1.653, 8.862, 14.425], [4.642, 0.845, 18.35], [1.206, 0.269, 12.434], [5.944, 10.622, 17.215], [0.565, 2.388, 16.543], [3.785, 1.226, 14.778], [8.077, 4.43, 14.348], [4.222, 1.463, 13.01], [2.731, 7.751, 13.685], [8.932, 9.735, 13.765], [2.732, 10.306, 14.901], [5.667, 5.668, 14.706], [9.503, 0.942, 16.107], [10.297, 8.394, 14.316], [4.027, 7.167, 16.39], [9.478, 4.17, 18.012], [2.302, 1.748, 18.91], [9.85, 6.912, 18.016], [2.381, 4.195, 17.724], [8.14, 6.621, 15.614], [4.058, 6.304, 13.866]]}, "run_times": ["melt and quench of 2 cells with the learned potential PET-MAD, 64 runs (166 atoms): 2,059 to 6,243 s each on 4 vCPUs (AMD EPYC, Intel Xeon).", "r²SCAN relaxation, 128 runs (166 atoms): 95 to 902 s each on 16 vCPUs (AMD EPYC, Intel Xeon).", "HSE06 single point, 4 runs (166 atoms): 474 to 616 s each on 16 vCPUs (AMD EPYC)."]}